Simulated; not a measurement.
{"property": "core-level binding energies and their shifts (XPS)", "surface": "bare monoclinic ZrO₂(-111)", "species": "SiMeCl3 (trichloro(methyl)silane), after a reaction on the surface. It is split into CH3Cl2Si (bonded to the surface's O and Zr) and Cl (bonded to the surface's Zr). Within the adsorbate 1 Si–Cl bond opened.", "structure_from": "r²SCAN+rVV10 in our DFT code relaxed it, after a search with a learned potential. That search was for the whole adsorbate and met this product on the way, so other products may lie lower, and the barrier to it wasn't calculated. In that functional it lies at -2.95 eV from the clean slab and the free adsorbate.", "series": ["Core levels of the products of the adsorption of the methylchlorosilanes on bare monoclinic ZrO₂(-111), changing the number of Cl", "Core levels of the products of the adsorption of SiMeCl3 on bare oxides, changing the oxide"], "slab": "The slab was cut from the bulk crystal, with 3 trilayers, of which the lowest is held. Its back is bare and relaxed. Here its cell has 72 O, 36 Zr, Si, C, 3 H and 3 Cl in all, on 1.33 nm², which makes 0.75 of the added species per nm².", "definition": "A binding energy is the energy that takes one electron out of that atom's core shell, with the other electrons relaxed and the nuclei held, as in the main line of an X-ray photoelectron spectrum (XPS). It counts from the clean face's vacuum level, with the substrate's own lines held where they are on the clean face, as spectra are aligned in practice. A measured spectrum counts from the sample's Fermi level, and so lies several eV lower, so it's the distances between the lines here, the substrate's included, that compare with one. A shift is this line less the other, so that a positive one is a higher binding energy. Its initial-state part is the change in the depth of the shell's Kohn–Sham level without a hole, and its final-state part is the rest, which is negative where the hole is better screened. Satellites, multiplets and vibrations are left out.", "method": "Plane-wave PAW DFT in VASP 6.6.1, in r²SCAN, HSE06 and PBEsol, all on that one structure, with a cutoff of 450 eV, real-space projectors, Gaussian smearing of 0.05 eV, the Γ point, and the Coulomb kernel cut off across the vacuum. The PAW files are O, Zr_sv, Si_GW, C, H and Cl_GW. Each energy is the difference of two self-consistent total energies, with and without the hole (ΔSCF). The hole is spherical and has no spin, and the rest of the core is frozen. The runs have no spin. The electron leaves the slab. Our own classical correction turns the thin slab, with a hole in every cell, into a thick solid with one hole. It treats the hole as a charge in a layered dielectric (after Komsa and Pasquarello, Phys. Rev. Lett. 110, 095505, 2013), whose permittivity is the slab's own answer to a field in r²SCAN. With a hole the bands' fillings are held, with few or no empty bands, so VASP's warnings of too few bands and of their order are expected. The energy is minimised until a step gains under 3 meV, or for at most 16 steps (twice, if those still gain over 30), in PBEsol from the ground state's orbitals, and then in each other functional from the last one's. That aims at the state which grows out of the ground state, though where the hole pulls an empty level down, electrons can drift into it. Charges are Bader's, from critic2, and count the hole's own. They're only a rough guide to a shift, since a hole makes its atom's basin swell, and the border between two atoms of one element moves easily. So a species' gain of Bader electrons overstates what the hole draws from the slab, most of all where its atom is bonded to the surface. A bond here is a distance within about 0.4 Å of the sum of two covalent radii. For H that is 0.3 Å, so a line's fragment may be named without an H that bridges to the surface.", "scale": "The calculation gives only differences, so each functional is made to match one measured line of each element, which no shift depends on: Si 2p3/2 at 107.1 eV in SiH4 gas (our estimate from the 107.3 eV that Ozaki et al., 2016 give for Si 2p, which we take for the doublet's centre); Cl 2p3/2 at 207.39 eV in HCl gas (as given by Beach, 1985); C 1s at 290.84 eV in CH4 gas (as given by Wang and Chong, 2025); Zr 3d5/2 at 178.8 eV from the Fermi level in zirconium (as given by the X-Ray Data Booklet), with HSE06 made to match r²SCAN on ZrCl4 gas instead; O 1s at 539.9 eV in H2O gas (as given by Ozaki et al., 2016). ", "known_errors": "Our lab check was on OH, water and small molecules on oxides, half of them on TiO₂. r²SCAN missed 14 measured shifts between two lines of one element in one sample by 0.30 eV on average, or 11% of their mean size (HSE06 by 0.31 eV and PBEsol by 0.29 eV), and by 1.1 at most, and had the right sign in 14 of the 14 of 0.2 eV or more. It missed 4 distances between lines of unlike elements by 0.34 eV on average, or 0.16% (HSE06 by 0.26 eV and PBEsol by 0.53 eV), and by 0.5 at most. That met our own marks. It had no case like this one, with such a species on this sort of substrate, so these values' errors may be larger. A transition metal's own line in a compound is less sure: r²SCAN missed 6 measured shifts of Ti, Cr, Fe and Co between gases by 0.45 eV on average, or 18% (HSE06 by 0.30 eV). The scale of Zr is set in a metallic crystal, and carries over to other materials less well. On such scales r²SCAN's binding energies of gases were off from measurements by -0.1 to +0.1 eV for Sn, -1.2 to -0.3 eV for Ti, -1.1 to -0.3 eV for Cr, +0.3 to +0.4 eV for Fe and +0.2 to +0.9 eV for Co (at most 0.3%), and no other element was tested. A distance between such a line and another element's has that error too, and shifts between like compounds should be surer. On the molecules by which we chose the PAW files, r²SCAN's shifts differed on average from those of all-electron PySCF, whose whole core relaxes, by 0.18 eV for Si (7%; 6 molecules; 0.11 eV in the final-state part alone), 0.09 eV for Cl (3%; 7 molecules; 0.03 eV in the final-state part alone), 0.05 eV for C (1%; 10 molecules; 0.03 eV in the final-state part alone), 0.05 eV for Zr (2%; 4 molecules; 0.05 eV in the final-state part alone) and 0.03 eV for O (2%; 8 molecules; 0.05 eV in the final-state part alone). In tests on a few insulators and semiconductors, a line moved by 0.03 eV on average and 0.16 at most with the holes twice as far apart, at the same coverage (21 holes, in PBEsol); by 0.03 eV on average and 0.10 at most with a thicker slab (9 holes, in PBEsol); by 0.01 eV on average and 0.08 at most with a finer k-mesh (15 holes, in PBEsol); by 0.03 eV on average and 0.13 at most with a cutoff of 600 eV and exact projectors (9 holes, in r²SCAN). Between our thin slabs of one compound, the distance of the substrate's own lines from each other varies by up to about 0.4 eV (0.7 in SrTiO₃). No shift of a surface species from a free molecule was checked against measurements, and such a one also has the error of the face's vacuum level. The lines are for this coverage, and include the field of the species in the other cells. In three PBEsol tests outside metals, a quarter of the coverage moved a line by 0.14 to 0.37 eV, or 14 to 27% of the species' change to the vacuum level. A line also depends on its structure: bonds 0.02 Å shorter moved one molecule's Hf 4f by 0.22 eV.", "substrate": {"about": "Its own lines are of a hole on one atom near the clean slab's middle, which is only 4 Å under its outermost atoms, moved by their initial-state shifts to the mean of that element's atoms there.", "binding_energy_eV": {"Zr 3d5/2": {"r²SCAN": 186.73, "HSE06": 186.76, "PBEsol": 186.43}, "O 1s": {"r²SCAN": 535.15, "HSE06": 535.18, "PBEsol": 535.34}}, "standard_deviation_of_those_atoms'_levels_in_r²SCAN_eV": {"Zr": 0.09, "O": 0.29}, "electronic_permittivity_in_the_slab's_middle_in_r²SCAN": 4.9, "change_of_the_vacuum_level_from_the_clean_face's_in_r²SCAN_eV": -0.22}, "lines": [{"line": "Si 2p3/2", "atom": "Si1", "which_is": "Si in CH3Cl2Si, bonded to C and 2 Cl, and to O of the surface", "atoms_like_it_with_itself": 1, "bond_lengths_ang": {"C": [1.83], "Cl": [2.09, 2.11], "surface O": [1.6]}, "height_over_the_clean_face's_outermost_heavy_atom_ang": 1.6, "binding_energy_eV": {"r²SCAN": 108.03, "HSE06": 108.14, "PBEsol": 107.87}, "shifts": [{"from": "free SiMeCl3's Si bonded to C and 3 Cl", "eV": {"r²SCAN": -1.13, "HSE06": -1.08, "PBEsol": -1.14}, "initial-state_part_in_r²SCAN_eV": -0.03, "final-state_part_in_r²SCAN_eV": -1.1}], "in_r²SCAN": {"bader_charge_without_and_with_the_hole_e": [2.92, 2.39], "species'_gain_of_bader_electrons_with_the_hole": 0.31, "correction_for_the_hole's_images_already_included_eV": 2.61}}, {"line": "Cl 2p3/2", "atom": "Cl2", "which_is": "Cl, bonded to 2 Zr of the surface", "atoms_like_it_with_itself": 1, "bond_lengths_ang": {"surface Zr": [2.64, 2.93]}, "height_over_the_clean_face's_outermost_heavy_atom_ang": 0.9, "binding_energy_eV": {"r²SCAN": 203.34, "HSE06": 203.36, "PBEsol": 203.41}, "shifts": [{"from": "free SiMeCl3's Cl bonded to Si", "eV": {"r²SCAN": -2.94, "HSE06": -2.91, "PBEsol": -2.85}, "initial-state_part_in_r²SCAN_eV": -1.18, "final-state_part_in_r²SCAN_eV": -1.76}], "in_r²SCAN": {"bader_charge_without_and_with_the_hole_e": [-0.73, 0.0], "species'_gain_of_bader_electrons_with_the_hole": 0.23, "correction_for_the_hole's_images_already_included_eV": 2.42}}, {"line": "C 1s", "atom": "C3", "which_is": "C in CH3Cl2Si, bonded to 3 H and Si", "atoms_like_it_with_itself": 1, "bond_lengths_ang": {"H": [1.09, 1.09, 1.09], "Si": [1.83]}, "height_over_the_clean_face's_outermost_heavy_atom_ang": 3.0, "binding_energy_eV": {"r²SCAN": 289.95, "HSE06": 290.03, "PBEsol": 289.99}, "shifts": [{"from": "free SiMeCl3's C bonded to 3 H and Si", "eV": {"r²SCAN": -0.94, "HSE06": -0.9, "PBEsol": -0.94}, "initial-state_part_in_r²SCAN_eV": 0.09, "final-state_part_in_r²SCAN_eV": -1.03}], "in_r²SCAN": {"bader_charge_without_and_with_the_hole_e": [-0.78, -1.46], "species'_gain_of_bader_electrons_with_the_hole": 0.15, "correction_for_the_hole's_images_already_included_eV": 2.8}}, {"line": "Cl 2p3/2", "atom": "Cl4", "which_is": "Cl in CH3Cl2Si, bonded to Si, and to Zr of the surface", "atoms_like_it_with_itself": 2, "bond_lengths_ang": {"Si": [2.09], "surface Zr": [3.03]}, "height_over_the_clean_face's_outermost_heavy_atom_ang": 1.7, "binding_energy_eV": {"r²SCAN": 205.38, "HSE06": 205.41, "PBEsol": 205.33}, "shifts": [{"from": "free SiMeCl3's Cl bonded to Si", "eV": {"r²SCAN": -0.9, "HSE06": -0.87, "PBEsol": -0.93}, "initial-state_part_in_r²SCAN_eV": 0.45, "final-state_part_in_r²SCAN_eV": -1.35}], "in_r²SCAN": {"bader_charge_without_and_with_the_hole_e": [-0.75, 0.0], "species'_gain_of_bader_electrons_with_the_hole": 0.17, "correction_for_the_hole's_images_already_included_eV": 2.59}}, {"line": "Zr 3d5/2", "atom": "Zr5", "which_is": "surface Zr bonded to 6 O, and to Cl of the species", "atoms_like_it_with_itself": 4, "bond_lengths_ang": {"O": [2.06, 2.14, 2.15, 2.18, 2.21, 2.21], "species Cl": [2.64]}, "height_over_the_clean_face's_outermost_heavy_atom_ang": -1.3, "binding_energy_eV": {"r²SCAN": 186.81, "HSE06": 186.85, "PBEsol": 186.49}, "shifts": [{"from": "the substrate's own line", "eV": {"r²SCAN": 0.08, "HSE06": 0.08, "PBEsol": 0.07}, "initial-state_part_in_r²SCAN_eV": 0.08, "final-state_part_in_r²SCAN_eV": 0.0}], "in_r²SCAN": {"bader_charge_without_and_with_the_hole_e": [2.63, 2.66], "range_of_the_like_atoms'_initial-state_shifts_from_this_one_eV": [-0.21, 0.16], "correction_for_the_hole's_images_already_included_eV": 2.2}}, {"line": "O 1s", "atom": "O6", "which_is": "surface O bonded to 2 Zr, and to Si of the species", "atoms_like_it_with_itself": 1, "bond_lengths_ang": {"Zr": [2.21, 2.29], "species Si": [1.6]}, "height_over_the_clean_face's_outermost_heavy_atom_ang": 0.1, "binding_energy_eV": {"r²SCAN": 536.57, "HSE06": 536.59, "PBEsol": 536.64}, "shifts": [{"from": "the substrate's own line", "eV": {"r²SCAN": 1.42, "HSE06": 1.41, "PBEsol": 1.3}, "initial-state_part_in_r²SCAN_eV": 0.62, "final-state_part_in_r²SCAN_eV": 0.8}], "in_r²SCAN": {"bader_charge_without_and_with_the_hole_e": [-1.52, -0.89], "correction_for_the_hole's_images_already_included_eV": 2.42}}], "agreement_of_the_functionals": {"shifts_whose_sign_they_agree_on": 5, "shifts_whose_sign_they_disagree_on": 0, "other_shifts_within_0.1_eV_of_zero_in_one_or_more": 1, "their_mean_span": "0.07 eV, or 6% of the shifts' mean size"}, "clean_face's_top_atoms'_binding_energies_in_r²SCAN_eV": ["O bonded to 2 Zr, 0.0 Å deep: 534.21", "Zr bonded to 6 O, 1.4 Å deep: 186.75", "O bonded to 3 Zr, 0.4 Å deep: 534.88", "Zr bonded to 7 O, 1.4 Å deep: 186.50", "O bonded to 4 Zr, 2.1 Å deep: 535.05", "O bonded to 3 Zr, 0.9 Å deep: 534.73", "O bonded to 3 Zr, 2.5 Å deep: 534.99"], "structure": {"about": "In Å, with z along the outward normal. The atoms with lines are numbered, and the rest of the species and the slab's nearest atoms follow.", "cell_ang": [[11.97, 0.0, 0.0], [-4.981, 11.115, 0.0], [0.0, 0.0, 23.0]], "atoms": ["Si1 0.00 0.00 0.00", "Cl2 2.23 -2.51 -0.70", "C3 1.21 0.15 1.36", "Cl4 -0.98 -1.84 0.11", "Zr5 1.52 -3.67 -2.96", "O6 0.46 0.41 -1.48", "H 2.02 -0.57 1.24", "H 0.72 -0.02 2.32", "H 1.62 1.16 1.36", "Cl -1.51 1.43 0.33", "O -0.42 -4.18 -2.53", "O 1.87 -5.69 -3.57", "O 2.74 -2.09 -3.78", "O 3.57 -4.22 -2.44", "O 1.10 -3.76 -5.13", "Zr 1.66 -0.30 -3.19", "O 0.30 -1.83 -3.06", "Zr -1.19 1.56 -2.58", "O -0.09 0.79 -4.07", "O 0.27 3.10 -2.48", "Zr 4.57 -2.22 -2.44", "O -2.28 -0.33 -2.24", "O 3.45 -0.22 -2.13", "Zr -1.68 -2.43 -2.78", "O 2.75 -7.71 -2.13", "O 2.57 1.70 -3.60", "Zr 2.23 -5.61 -5.66", "Zr 2.41 -2.18 -5.93", "O 3.54 -4.03 -5.84", "Zr 4.00 -6.17 -2.82"]}, "run_times": ["the ground state of a slab in VASP, in PBEsol and then r²SCAN and then HSE06, with its answer to a field (116 atoms): 2,430 s on 16 vCPUs (AMD EPYC).", "a core hole of a slab in VASP, in PBEsol and then r²SCAN and then HSE06, 6 runs (116 atoms): 1,682 to 2,530 s each on 16 vCPUs (AMD EPYC, Intel Xeon)."]}